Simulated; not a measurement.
{"formula": "Mg2Ge", "space_group": "Fm-3m", "property": "relaxed structure and ground state", "method": {"name": "r²SCAN", "program": "ABINIT 10.8.3", "in_general": "The crystal is relaxed with density functional theory in ABINIT, a plane-wave PAW code, using r²SCAN, a meta-GGA functional, with spin. DFT starts from a learned potential's guess (PET-MAD or PET-OMat) where that lies near the starting structure, and from the starting structure too where the guess goes far. A few collinear magnetic orders are tried wherever a moment survives, and the relaxation keeps the starting symmetry unless such an order lowers it. All this is at 0 K, for perfectly ordered crystals, without zero-point energy, spin–orbit coupling, a Hubbard U or long-range dispersion forces. ABINIT's PAW files are the JTH set, which was made with PBE."}, "values": {"volume_Å3_per_atom": 21.52, "density_g_per_cm3": 3.12, "formation_energy_eV_per_atom": -0.355, "band_gap_eV": 0.45, "least_direct_gap_eV": 1.65, "magnetic_order": "none"}, "structure": {"cell": {"a": 6.368}, "sites": [["Mg", "8c", 0.25, 0.25, 0.25], ["Ge", "4a", 0, 0, 0]], "relaxed_in": "r²SCAN", "starting_structure": "a measured one from the Crystallography Open Database", "before_relaxation": {"space_group": "Fm-3m", "cell": {"a": 6.378}, "sites": [["Mg", "8c", 0.25, 0.25, 0.25], ["Ge", "4a", 0, 0, 0]]}}, "measured": ["Measured at an unlisted temperature: a = 6.378 Å (Wyckoff, Crystal Structures, volume 1, 1963; COD 9009014). That cell is probably in the old kX units, and so may be 0.2% too short. The relaxed volume is 0.5% smaller."], "notes_on_the_results": {"notes": ["Relaxed Mg₂Ge: space group Fm-3m, 3 atoms in the primitive cell, 21.52 Å³ per atom, 3.12 g/cm³", "Neighbours: Mg has 4 Ge at 2.76 Å and 6 Mg at 3.18 Å. Ge has 8 Mg at 2.76 Å [cube].", "Formation energy: −0.355 eV per atom, from hcp Mg (space group P6_3/mmc) and Ge (space group Fd-3m).", "Magnetism: no moments survive from a start with parallel spins.", "Band gap (r²SCAN): 0.45 eV, indirect, from Γ to X. The least direct gap is 1.65 eV, at Γ."]}, "run_times": {"this_calculation": ["The learned potential PET-MAD, first guess at the structure, which DFT may not use (3 atoms): 15 s on 4 vCPUs (AMD EPYC).", "ABINIT, r²SCAN single point, 2 runs (3 atoms): 27 s (4×4×4 k-mesh, spin-polarised, light settings) and 31 s (7×7×7 k-mesh) on 16 vCPUs.", "The learned potential PET-OMat, finite-difference Hessian to precondition DFT's relaxation (3 atoms): 11 s on 4 vCPUs (AMD EPYC).", "ABINIT, r²SCAN relaxation (3 atoms, 5×5×5 k-mesh, 3 steps): 67 s on 16 vCPUs (Intel Xeon).", "ABINIT, r²SCAN single point with band energies (3 atoms, 7×7×7 k-mesh, bands at 96 k-points): 55 s on 16 vCPUs (AMD EPYC).", "Together these used 50 vCPU-minutes."]}}